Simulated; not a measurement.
{"formula": "Na2Se", "space_group": "Fm-3m", "property": "point defect", "of": {"defect": "N on Se's site"}, "method": {"name": "r²SCAN+rVV10 supercell at one k-point, searched from several starting structures in PBEsol, corrected for its size, and set against HSE06's band edges", "program": "VASP 6.6.1, with our DFT code for the band edges and the permittivity, our DFT code for the search for higher spins, and pydefect 0.10.1 for the correction", "known_error": "Twenty-four acceptors' levels were 0.26 eV from measured ones on average, and mostly too deep; formation energies were 0.5 eV off for Schottky and Frenkel pairs, nearly all in halides, and a like calculation of neutral oxygen vacancies was 0.8 eV off."}, "notes": ["Charges from +3 to −1 were calculated, in a supercell of 48 atoms whose images lie 11.7 Å apart. There, at one mean-value k-point, away from Γ, VASP relaxed 19 defect structures with PBEsol, and then, with r²SCAN+rVV10, the best at each charge that the defect held. A relaxation stops, often at its first step in the second functional, once it is predicted to gain under 4 meV more in the first or 8 meV in the second, and that gain is counted. One that runs out of steps may have up to 50 meV left. The size correction (after Kumagai and Oba) uses a static permittivity of 6.3.", "N₂ is taken as no richer than at 1000 K and 1 bar, and all else is at 0 K.", "The remaining notes are on the crystal's structure and ground state.", "The gap in r²SCAN+rVV10 is typically 20 to 30% too narrow, by our tests."], "caution": "Some of these results are doubtful; see the notes after them.", "values": {"host_band_gap_eV": 3.04, "stable_charges": [3, 2, 1, 0, -1], "transition_levels": [{"charges": "+3/+2", "above_valence_band_eV": 0.12, "below_conduction_band_eV": 2.92}, {"charges": "+2/+1", "above_valence_band_eV": 0.35, "below_conduction_band_eV": 2.7}, {"charges": "+1/0", "above_valence_band_eV": 0.87, "below_conduction_band_eV": 2.17}, {"charges": "0/-1", "above_valence_band_eV": 2.33, "below_conduction_band_eV": 0.72}], "formation_energy_with_fermi_level_at_valence_band_top_eV": {"+3": 1.22, "+2": 1.34, "+1": 1.69, "0": 2.56, "-1": 4.89}, "formation_energy_with_fermi_level_in_mid_gap_eV": 2.56, "growth_for_these_energies": {"favours_the_defect": "most", "chemical_potentials_from_elements_at_0_K_eV": {"N": -1.03, "Se": -3.76}, "in_equilibrium_with": ["N₂ gas at 1000 K and 1 bar", "elemental Na"]}, "unpaired_electrons": {"+3": 2, "+2": 1, "+1": 2, "0": 1, "-1": 0}, "capture_of_a_carrier": {"charge_before": -1, "captures": "hole", "zero_phonon_line_eV": 2.33, "relaxation_energy_eV": 0.6, "mean_phonon_energy_meV": 25, "huang_rhys_factor": null, "classical_barrier_to_nonradiative_capture_eV": null, "emission_peak_if_radiative_eV": 1.73, "emission_width_at_300_K_eV": 0.43}}, "structure": {"cell": {"a": 6.751}, "sites": [["Na", "8c", 0.25, 0.25, 0.25], ["Se", "4a", 0, 0, 0]], "relaxed_in": "r²SCAN+rVV10", "starting_structure": "a measured one from the Crystallography Open Database"}, "ground_state": {"method": "r²SCAN+rVV10", "program": "our DFT code", "energy_above_hull_meV_per_atom": 0, "magnetic_order": "none"}, "notes_on_the_results": {"notes": ["Aligned by the mean electrostatic potential, HSE06's valence-band top lies 0.33 eV below r²SCAN+rVV10's, and its conduction-band bottom 0.07 eV above r²SCAN+rVV10's, whose gap is 2.65 eV with the supercell's settings. Unless it is said below, a deep level stays put while those edges move, so its depth changes by that edge's shift.", "At a charge of −1, it has 8 Na at 2.59 Å, where Se had 8 Na at 2.92 Å. At a charge of 0, with one unpaired electron and 95% of the atoms' spin on one N, it has 8 Na at 2.73 Å, where Se had 8 Na at 2.92 Å. At a charge of +1, with two unpaired electrons and 94% of the atoms' spin on one N, it has 8 Na at 2.90 to 2.99 Å, where Se had 8 Na at 2.92 Å. At a charge of +2, with one unpaired electron and 78% of the atoms' spin on one N, it has 1 Se at 1.85 Å and 2 Na at 2.34 Å, where Se had 8 Na at 2.92 Å (of which 6 Na are now 4.51 to 5.84 Å away), and lies 3.8 Å off the site. At a charge of +3, with two unpaired electrons and 92% of the atoms' spin on one N and one Se, it has 1 Se at 1.76 Å and 2 Na at 2.43 Å, where Se had 8 Na at 2.92 Å (of which 6 Na are now 4.74 to 5.73 Å away), and lies 4.0 Å off the site.", "Where a closed shell's last filled and first empty orbitals lay close in energy and were at least partly localised, our DFT code relaxed it in r²SCAN+rVV10 both without spin and as a triplet. For the charge of +3, where they lay 0.00 eV apart, the triplet was then relaxed in VASP too, and there it lies 0.74 eV lower than the closed shell, and so takes its place. No state with opposed spins and no net moment was sought.", "At a charge of −1 the defect can capture a hole from the valence-band top, which frees 2.33 eV. The atoms then move, by 2.4 amu^½ Å in mass-weighted distance, and give 0.60 eV to phonons, so the emission peaks at 1.73 eV. Of that relaxation, 0.24 eV is the correction for the cell's size, mostly for the ions' polarisation beyond it. The motion and its forces are only those within the cell. By the forces that set off that motion, the phonons' mean energy is 25 meV. That makes the band 0.29 eV wide at half its height in the cold, and 0.43 eV at 300 K. The classical barrier to capture and the Huang–Rhys factor are too sensitive to the small forces that were left on the initial structure to be given. Any error in HSE06's gap passes into these energies. Stiff modes rule the phonons' mean energy, so a Huang–Rhys factor made from it would be a lower bound. The hole is taken from its band's edge, though by this method it first traps itself in this crystal, by 0.22 eV, which would lower the zero-phonon line by as much. In our tests in GaN, this method's emission peaks were 0.15 to 0.9 eV too low.", "That near the valence-band top, and at so high a charge, (+3/+2) may not lie in the gap at all, given the error of the correction for the cell's size.", "Where this defect's charge is +3, an atom has left its site, or a carrier lies some way off, so the defect has no clear centre. The size correction's point charge is then put at whichever of several places, among the defect's parts, makes the correction largest. One point charge describes so extended a defect only roughly, so that energy and its levels are less sure.", "The size correction reaches 2.4 eV, so the energy at a charge of +3 is less sure. The level (+3/+2) lies inside r²SCAN's own valence band, and would leave the gap if it moved with that edge to HSE06's. By this method, the last hole at a charge of +3 and +2 is bound hardly more deeply, if at all, than one that traps itself in the perfect crystal, which gains 0.22 eV with its self-interaction avoided. So it may belong or pass to the host, and those charges may not be stable. The charge +2 is stable by only 0.11 eV, which is within this method's error, so it may not be stable at all. Each charge's spin was chosen at a k-point that splits degenerate levels, and in PBEsol unless another came close there or a triplet was run as above, so a higher one may be the true one. At a charge of +2 and +3 it has moved so far that it is really an interstitial beside a vacancy. Only the nearest neighbours are listed, so longer bonds may be left out. HSE06 often makes so wide a gap too narrow, by a few tenths of an eV or, in the widest, by over 2 eV, so levels may lie further from one edge or both than is given, and one just inside the true gap may be missed. The edges' error also passes into the formation energies of charged states, and of those with a shallow or localised carrier.", "The remaining notes are on the crystal's structure and ground state.", "Learned potentials relaxed some other structures of this formula and put them higher, and DFT didn't calculate them, so one may still be lower."]}, "run_times": {"this_property": ["Our DFT code, r²SCAN single point, 2 runs (3 atoms): 4 s (5×5×5 k-mesh) and 5 s (8×8×8 k-mesh) on 4 vCPUs (AMD EPYC).", "Our DFT code, r²SCAN single point with band energies, 2 runs (3 atoms, 5×5×5 k-mesh): 5 s (bands at 9 k-points) and 6 s (bands at 47 k-points) on 4 vCPUs (AMD EPYC).", "Our DFT code, HSE06 single point with band energies (3 atoms, 5×5×5 k-mesh, bands at 1 k-point): 8 s on 16 vCPUs (AMD EPYC).", "Our DFT code, r²SCAN single point with band energies (3 atoms, 6×6×6 k-mesh, bands at 4 k-points): 6 s on 4 vCPUs (AMD EPYC).", "Our DFT code, r²SCAN DFPT Γ-point phonons, permittivity and Born charges with their ground state (3 atoms, 6×6×6 k-mesh, further k-points of its own for the field's response): 21 s on 4 vCPUs (AMD EPYC).", "pydefect, finite-size charge corrections, 23 runs: 2 to 4 s each on 4 vCPUs (AMD EPYC), summing to 50 s.", "Our DFT code, r²SCAN+rVV10 relaxation of a supercell's atoms, to compare its spins, 2 runs (48 atoms, 1 k-point): 3.2 min (2 steps) and 6.8 min (spin-polarised, 3 steps) on 4 vCPUs (Intel Xeon).", "Its runs, timed or not, include those on the perfect crystal, and any on an element, but not those behind its hull of competing phases."]}}